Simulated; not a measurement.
{"formula": "La3Fe4Ga4", "space_group": "I-43m", "property": "plasma frequency and Fermi velocity", "method": {"name": "r²SCAN", "program": "The DFT code and BoltzTraP2 26.3.1", "known_error": "In our tests on 28 metals, its plasma frequencies missed the measured ones by 13% in the median and were mostly too high, most of all in the magnets Fe and FeSn, at 1.7 and 2.6 times the measured."}, "notes": ["BoltzTraP2 interpolated the bands from 567 irreducible k-points. The sums over the Fermi surface are at 300 K, without spin–orbit coupling, averaged over magnetic domains. The plasma frequency is Drude's, unscreened. All electrons are taken to have one mean free path λ, which isn't calculated. Correlations that make electrons heavier are left out.", "These are the figures of the magnetic order that is given, and can change much with that order.", "The remaining notes are on the crystal's structure and ground state.", "r²SCAN puts the magnetic metals Cr, Fe and Co too low in energy beside many of their compounds, so one that has been made can seem unstable, most of all where that element is among its competing phases.", "A non-collinear magnetic order, of which none was calculated, may be lower.", "r²SCAN can give a metal moments that are too large, or that the real one lacks, and can choose the wrong order."], "caution": "The crystal's structure or ground state is in some doubt; see the notes after the results.", "structure": {"cell": {"a": 7.679}, "sites": [["La", "6b", 0, 0.5, 0.5], ["Fe", "8c", 0.1145, 0.1145, 0.1145], ["Ga", "8c", 0.3003, 0.3003, 0.3003]], "relaxed_in": "r²SCAN", "starting_structure": "a calculated one from the Alexandria database"}, "values": {"plasma_frequency_eV": 0.92, "rms_fermi_velocity_1e5_m_per_s": 1.29, "resistivity_times_mean_free_path_1e-16_ohm_m2": 82.0}, "ground_state": {"method": "r²SCAN", "program": "dft", "energy_above_hull_meV_per_atom": 159, "magnetic_order": "antiferromagnetic"}, "notes_on_the_results": {"notes": ["On their own k-mesh, these sums have 0.40 states per eV and atom at the Fermi level.", "The remaining notes are on the crystal's structure and ground state.", "In its magnetic order, a distortion strains the crystal by up to 0.8% and shifts atoms by up to 0.09 Å, which is averaged out in the structure that is given."]}, "run_times": {"this_property": ["r²SCAN single point with band energies, 8 runs (22 atoms, 240 k-points, spin-polarised): from 95 s (bands at 40 k-points) to 6.6 min (bands at 320 k-points) on 16 vCPUs (AMD EPYC), summing to 36 min.", "BoltzTraP2, band interpolation and Boltzmann transport, 4 runs (22 atoms): from 4 s (24 bands, 40 irreducible k-points) to 8 s (24 bands, 567 irreducible k-points) on 4 vCPUs (AMD EPYC), summing to 21 s.", "Together these used 9.6 vCPU-hours."]}}